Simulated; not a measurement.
{"formula": "YWB4", "space_group": "Pbam", "property": "point defect", "of": {"defect": "Al on B's site", "site": ["B", "4h", 0.214, 0.8139, 0.5]}, "method": {"name": "r²SCAN supercell at one k-point, searched from several starting structures in PBEsol, corrected for its size, and set against HSE06's band edges", "program": "VASP 6.6.1, with our DFT code for the band edges and the permittivity, and pydefect 0.10.1 for the correction", "known_error": "This sort of defect wasn't checked systematically, but donors' levels deeper than 0.1 eV were 0.4 eV from measured ones on average, and anion vacancies' 0.6 eV; formation energies were 0.5 eV off for Schottky and Frenkel pairs, nearly all in halides, and a like calculation of neutral oxygen vacancies was 0.8 eV off."}, "notes": ["The remaining notes are on the crystal's structure and ground state.", "In an intermetallic compound, boride, carbide or silicide of a transition metal, the gap in r²SCAN can be too wide as well as too narrow."], "caution": "Some of these results are doubtful; see the notes after them.", "structure": {"cell": {"a": 6.03, "b": 11.653, "c": 3.62}, "sites": [["Y", "4g", 0.1272, 0.1494, 0], ["W", "4g", 0.1297, 0.4161, 0], ["B", "4h", 0.024, 0.693, 0.5], ["B", "4h", 0.1136, 0.5472, 0.5], ["B", "4h", 0.1341, 0.9681, 0.5], ["B", "4h", 0.214, 0.8139, 0.5]], "relaxed_in": "r²SCAN", "starting_structure": "a calculated one from the Materials Project"}, "values": {"host_band_gap_eV": 0.42, "stable_charges": [0], "transition_levels": [], "formation_energy_with_fermi_level_at_valence_band_top_eV": {"+2": 3.06, "+1": 2.56, "0": 2.3}, "formation_energy_with_fermi_level_in_mid_gap_eV": 2.3, "growth_for_these_energies": {"favours_the_defect": "most", "chemical_potentials_from_elements_at_0_K_eV": {"Al": -0.19, "B": -0.55}, "in_equilibrium_with": ["solid YAl₂ from the Materials Project", "solid WAlB from the Materials Project"]}}, "ground_state": {"method": "r²SCAN", "program": "our DFT code", "energy_above_hull_meV_per_atom": 0, "magnetic_order": "none"}, "notes_on_the_results": {"notes": ["Charges from +2 to −2 were calculated, in a supercell of 96 atoms whose images lie 9.4 Å apart. There, at one mean-value k-point, away from Γ, VASP relaxed 15 defect structures with PBEsol, and then, with r²SCAN, the best at each charge that the defect held. A relaxation stops, often at its first step in the second functional, once it is predicted to gain under 4 meV more in the first or 8 meV in the second, and that gain is counted. One that runs out of steps may have up to 50 meV left. The size correction (after Kumagai and Oba) uses a static permittivity of 28 to 33 by axis, from our DFT code's perturbation theory with r²SCAN. That functional gives this crystal a direct gap of only 0.43 eV, so the permittivity is a rough one, from a coarse k-mesh that avoids the points of high symmetry. Of three sites it is on the one that is lowest at a charge of 0, by 0.33 and 1.36 eV in PBEsol. Its other charges were started only there, and on another site its levels may differ. Of the four sites that B has, only three were calculated.", "Aligned by the mean electrostatic potential, HSE06's valence-band top lies 0.19 eV below r²SCAN's, and its conduction-band bottom 0.06 eV below r²SCAN's, whose gap is 0.30 eV with the supercell's settings. These values leave out spin–orbit coupling, which hardly changes the ground state's gap. Unless it is said below, a deep level stays put while those edges move, so its depth changes by that edge's shift.", "The defect is neutral at every Fermi level, with no level in the gap. No positive state was found to be stable in the gap (though the crossing (+1/0) lies only 0.26 eV inside the valence band).", "At a charge of 0, it has 3 B at 1.98 to 2.08 Å, where B had 3 B at 1.82 to 1.87 Å.", "At a charge of +2 and +1, where it isn't stable, the last carriers may be the band's own, which only so small a cell holds near the defect. An electron that might trap itself beside it wasn't sought. Only the nearest neighbours are listed, so longer bonds may be left out."]}, "run_times": {"this_property": ["Our DFT code, r²SCAN single point (24 atoms, 32 k-points): 9 s on 4 vCPUs (AMD EPYC).", "Our DFT code, HSE06 single point with band energies, 3 runs (24 atoms, 64 k-points): from 3.4 min (bands at 6 k-points) to 3.6 min (bands at 8 k-points) on 16 vCPUs (AMD EPYC), summing to 10 min.", "Our DFT code, r²SCAN single point with band energies (24 atoms, 72 k-points, bands at 4 k-points): 16 s on 4 vCPUs (AMD EPYC).", "Our DFT code, r²SCAN DFPT permittivity and Born charges with their ground state (24 atoms, 30 k-points): 2.6 min on 16 vCPUs (AMD EPYC).", "Our DFT code, r²SCAN DFPT Γ-point phonons with their ground state (24 atoms, 30 k-points): 17 min on 16 vCPUs (AMD EPYC).", "pydefect, finite-size charge corrections, 14 runs: 2 to 4 s each on 4 vCPUs, summing to 47 s.", "Its runs, timed or not, include those on the perfect crystal, and any on an element, but not those behind its hull of competing phases."]}}